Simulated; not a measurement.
{"formula": "C13H13BrN2O3", "space_group": "P-1", "property": "band gap", "method": {"name": "HSE06, without phonons or spin–orbit coupling, but for the values that name the coupling", "program": "dft", "known_error": "In our tests on crystals of molecules or rare-gas atoms, HSE06's gap was 2 to 4.6 eV narrower than our G₀W₀'s and 3.8 narrower than one measured band gap, though 0.3 above one edge of absorption."}, "notes": ["Coordinates of k are in the reciprocal axes of the conventional cell."], "values": {"band_gap_eV": 5.06, "gap_type": "indirect, but nearly direct", "valence_top_at": "Γ", "conduction_bottom_at": "zone-boundary point k = (−0.5, 0.5, 0.5)", "least_direct_gap_eV": 5.09, "least_direct_gap_at": "zone-boundary point k = (−0.5, 0.5, 0.5)", "band_gap_with_spin_orbit_eV": 5.06}, "structure": {"cell": {"a": 8.25, "b": 8.645, "c": 10.041, "alpha": 100.05, "beta": 106.03, "gamma": 109.21}, "sites": [["C", "2i", 0.0245, 0.3118, 0.1073], ["C", "2i", 0.1315, 0.6415, 0.9305], ["C", "2i", 0.1863, 0.5502, 0.832], ["C", "2i", 0.191, 0.4213, 0.6098], ["C", "2i", 0.1978, 0.1781, 0.022], ["C", "2i", 0.2258, 0.09, 0.4237], ["C", "2i", 0.2272, 0.0004, 0.526], ["C", "2i", 0.2608, 0.6724, 0.0667], ["C", "2i", 0.2747, 0.7617, 0.2129], ["C", "2i", 0.3828, 0.2294, 0.4415], ["C", "2i", 0.3869, 0.0525, 0.6455], ["C", "2i", 0.4526, 0.8094, 0.3344], ["C", "2i", 0.4586, 0.7217, 0.4388], ["H", "2i", 0.1011, 0.0524, 0.3308], ["H", "2i", 0.1096, 0.3894, 0.4957], ["H", "2i", 0.1063, 0.8913, 0.5137], ["H", "2i", 0.162, 0.681, 0.2395], ["H", "2i", 0.1766, 0.0869, 0.0846], ["H", "2i", 0.1986, 0.3073, 0.639], ["H", "2i", 0.1976, 0.1173, 0.9175], ["H", "2i", 0.2496, 0.8767, 0.2052], ["H", "2i", 0.3282, 0.2872, 0.0826], ["H", "2i", 0.3303, 0.5141, 0.6345], ["H", "2i", 0.3346, 0.6138, 0.4238], ["H", "2i", 0.3789, 0.2995, 0.3621], ["H", "2i", 0.4876, 0.5967, 0.114], ["O", "2i", 0.048, 0.2325, 0.99], ["O", "2i", 0.1006, 0.4948, 0.689], ["O", "2i", 0.1263, 0.3399, 0.2306], ["N", "2i", 0.3348, 0.5263, 0.8993], ["N", "2i", 0.3763, 0.6026, 0.0427], ["Br", "2i", 0.3834, 0.9266, 0.7836]], "relaxed_in": "r²SCAN+rVV10", "starting_structure": "a measured one from the Crystallography Open Database"}, "ground_state": {"method": "r²SCAN+rVV10", "program": "dft", "energy_above_hull_meV_per_atom": 273, "band_gap_eV": 4.12, "magnetic_order": "none"}, "notes_on_the_results": {"notes": ["Spin–orbit coupling doesn't change the gap in r²SCAN on this structure, and so is taken not to change HSE06's."]}, "run_times": {"this_property": ["HSE06 single point with band energies (64 atoms, 12 k-points, bands at 7 k-points): 35 s on 32 vCPUs (Intel Xeon).", "r²SCAN single point, 2 runs (64 atoms): 8 s (18 k-points) and 26 s (75 k-points) on 16 vCPUs.", "r²SCAN single point with band energies, 3 runs (64 atoms, 18 k-points): from 16 s (bands at 30 k-points) to 38 s (bands at 98 k-points) on 16 vCPUs, summing to 90 s.", "r²SCAN+SOC single point with band energies (64 atoms, 18 k-points, with a search for the band edges over many further k-points): 26 s on 16 vCPUs (AMD EPYC).", "Together these used 59 vCPU-minutes.", "Of these, the runs added for a study of the band edges with spin–orbit coupling (methods run: r²SCAN, r²SCAN+SOC) used 40 vCPU-minutes.", "A calculation may also rest on runs that weren't added for it."]}}